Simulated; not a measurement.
{"formula": "H5As3O10", "space_group": "P-1", "property": "Seebeck coefficient against doping and temperature", "of": {"carriers": "electrons"}, "method": {"name": "Boltzmann equation at a constant relaxation time, on HSE06's bands with spin–orbit coupling, as our own script fitted them to its levels and r²SCAN's", "program": "The DFT code and BoltzTraP2 26.3.1", "known_error": "In our only tests with gaps over 1 eV in r²SCAN, on three oxides and TiCoSb, whose gaps reach 2.2 eV, it fell short of all 14 measured coefficients, typically by a third."}, "notes": ["BoltzTraP2 interpolated the bands from 225 k-points that symmetry leaves distinct, and misses further points near the edges by about 1 meV.", "Each mass is that of one parabolic band with as many electrons and the same conductivity or Seebeck coefficient.", "The values without an axis are for grains of all orientations side by side. In so low a symmetry the axes are the conductivity's principal ones, which are found anew at each doping and temperature.", "While one sign of carrier conducts, the coefficient depends on how the relaxation time changes with energy, and not on its length. The second set of values has scattering in proportion to the density of states, which in doped crystals missed measurements by more, nearly always falling short, and sometimes had the wrong sign.", "The highest power factor is sought among the dopings of 10¹⁷ to 10²¹ per cm³ that give the coefficient the carriers' own sign, and leave the Fermi level within 0.5 eV of the gap.", "Doping only moves the Fermi level in the static crystal's bands, which is crude at 10²¹ per cm³. Phonon drag and polarons are left out, and whether the crystal can be so doped or so heated isn't calculated.", "The remaining notes are on the crystal's structure and ground state.", "The gap in r²SCAN+rVV10 is typically 20 to 30% too narrow, by our tests."], "caution": "Some of these results are doubtful; see the notes after them.", "structure": {"cell": {"a": 4.666, "b": 5.645, "c": 7.128, "alpha": 100.49, "beta": 98.03, "gamma": 100.67}, "sites": [["H", "1a", 0, 0, 0], ["H", "2i", 0.2205, 0.6654, 0.8937], ["H", "2i", 0.439, 0.3009, 0.3293], ["As", "1f", 0.5, 0, 0.5], ["As", "2i", 0.1079, 0.2591, 0.7727], ["O", "2i", 0.0004, 0.794, 0.021], ["O", "2i", 0.1817, 0.735, 0.3979], ["O", "2i", 0.3228, 0.5515, 0.8169], ["O", "2i", 0.3341, 0.0633, 0.7229], ["O", "2i", 0.3096, 0.1986, 0.3945]], "relaxed_in": "r²SCAN+rVV10", "starting_structure": "a calculated one from the Materials Project"}, "values": {"net_doping_per_cm3": [1e+18, 1e+19, 1e+20, 1e+21], "seebeck_coefficient_microvolt_per_K": {"300 K": [-412, -220, -73, null], "600 K": [-502, -307, -131, null], "900 K": [-557, -360, -175, null]}, "seebeck_coefficient_with_scattering_by_density_of_states_microvolt_per_K": {"300 K": [-362, -176, -45, null], "600 K": [-452, -257, -90, null], "900 K": [-503, -307, -126, null]}, "seebeck_coefficient_by_axis_microvolt_per_K": {"best conducting": {"300 K": [-412, -221, -73, null], "600 K": [-503, -307, -132, null], "900 K": [-558, -361, -176, null]}, "second": {"300 K": [-412, -220, -73, null], "600 K": [-502, -306, -131, null], "900 K": [-556, -359, -174, null]}, "third": {"300 K": [-412, -220, -72, null], "600 K": [-502, -306, -130, null], "900 K": [-556, -359, -174, null]}}, "conductivity_over_relaxation_time_1e18_per_ohm_m_s": {"300 K": [0.052, 0.52, 4.9, null], "600 K": [0.05, 0.5, 4.8, null], "900 K": [0.048, 0.48, 4.6, null]}, "conductivity_over_relaxation_time_by_axis_1e18_per_ohm_m_s": {"best conducting": {"300 K": [0.058, 0.57, 5.5, null], "600 K": [0.056, 0.55, 5.3, null], "900 K": [0.053, 0.53, 5.2, null]}, "second": {"300 K": [0.05, 0.49, 4.7, null], "600 K": [0.047, 0.47, 4.5, null], "900 K": [0.045, 0.45, 4.3, null]}, "third": {"300 K": [0.049, 0.48, 4.5, null], "600 K": [0.046, 0.46, 4.4, null], "900 K": [0.044, 0.44, 4.2, null]}}, "fermi_level_above_the_conduction_band_bottom_eV": {"300 K": [-0.06, 0.01, 0.14, null], "600 K": [-0.17, -0.05, 0.12, null], "900 K": [-0.31, -0.13, 0.09, null]}, "conductivity_mass_in_electron_masses": {"300 K": [0.54, 0.55, 0.58, null], "600 K": [0.57, 0.57, 0.59, null], "900 K": [0.59, 0.59, 0.61, null]}, "seebeck_mass_in_electron_masses": {"300 K": [0.53, 0.53, 0.54, null], "600 K": [0.54, 0.54, 0.55, null], "900 K": [0.54, 0.54, 0.55, null]}, "highest_power_factor_over_relaxation_time_1e10_W_per_m_K2_s": {"300 K": 3.0, "600 K": 8.2, "900 K": 14}, "doping_at_that_power_factor_per_cm3": {"300 K": 3e+19, "600 K": 9e+19, "900 K": 2e+20}, "seebeck_coefficient_at_that_power_factor_microvolt_per_K": {"300 K": -131, "600 K": -136, "900 K": -138}, "gap_of_these_bands_eV": 5.54}, "ground_state": {"method": "r²SCAN+rVV10", "program": "dft", "energy_above_hull_meV_per_atom": 0, "magnetic_order": "none"}, "notes_on_the_results": {"notes": ["The bands are r²SCAN's, corrected by a fit to HSE06's own levels at 45 k-points. Near the edges the fit misses a point that is left out of it by about 4 meV, on average.", "The bands have a gap of 5.54 eV, against a gap of 4.23 eV in r²SCAN with spin–orbit coupling.", "Within 0.3 eV of their bottom, the conduction bands have minima at Γ (one valley).", "A null Seebeck coefficient at one doping is where the Fermi level would lie over 0.5 eV beyond the gap, which wasn't calculated."]}, "run_times": {"this_property": ["r²SCAN single point (18 atoms, 60 k-points): 12 s on 4 vCPUs (AMD EPYC).", "r²SCAN single point (18 atoms, 240 k-points): 9 s on 16 vCPUs (AMD EPYC).", "r²SCAN single point with band energies, 2 runs (18 atoms, 60 k-points): 7 s (bands at 30 k-points) and 11 s (bands at 212 k-points) on 16 vCPUs (AMD EPYC).", "r²SCAN+SOC single point with band energies, 6 runs (18 atoms, 60 k-points): from 10 s (bands at 4 k-points) to 48 s (bands at 123 k-points) on 16 vCPUs (Intel Xeon), summing to 2.3 min.", "Gaussian-process model of a hybrid's correction to the bands, 3 runs: 1 to 2 s each on 4 vCPUs (AMD EPYC), summing to 5 s.", "HSE06+SOC single point with band energies, 2 runs (18 atoms, 24 k-points, light settings): 85 s (bands at 13 k-points) and 2.1 min (bands at 18 k-points) on 16 vCPUs (Intel Xeon).", "BoltzTraP2, band interpolation and Boltzmann transport (18 atoms, 10 bands, 225 irreducible k-points): 8 s on 4 vCPUs (AMD EPYC).", "BoltzTraP2, band interpolation and search for valleys (18 atoms, 10 bands, 225 irreducible k-points): 5 s on 4 vCPUs (AMD EPYC).", "Together these used 1.7 vCPU-hours."]}}